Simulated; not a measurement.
{"step": "CH3OH* → CH3O* + H*", "covered_by": "CH2CHCH2*, 3 in the cell, or 2.9 a nm²", "face": "Ru(0001)", "about": "Part of a network of reactions for the thermal atomic layer deposition of Ru on itself. The slab was cut from the crystal at rev-vdW-DF2's lattice (a = 2.711, c = 4.276 Å), and is 6.4 Å thick, with its lowest 50% of atoms held. In rev-vdW-DF2's tests of this slab with Cl, CO and an adatom, a finer k-mesh than the energies' moved an energy of adsorption by up to 0.01 eV (0.5%), a wider cell (where the site was the same) by 0.01 eV (0.6%), and more held layers by 0.07 eV (3.3%), where the percentages are of those energies' mean size.", "method": "Plane-wave PAW DFT in our DFT code. rev-vdW-DF2 made the structures and vibrations, from starts that learned potentials proposed, and r²SCAN+rVV10, optB88-vdW and RPBE are single points on those structures. optB88-vdW is close kin to rev-vdW-DF2, so their agreement shows little. RPBE has no dispersion, so it binds large fragments too weakly, to the slab and to each other. A star marks what is adsorbed. Energies are electronic, with no zero-point energy unless they say so. PET-MAD ran with D3 dispersion. The slab is Ru64, with its lowest 32 atoms held, in a cell of 1.02 nm² by 25 Å, with a dipole correction. Its k-mesh is 2×2 shifted for structures and 3×3 shifted for energies, which are extrapolated from a Gaussian smearing of 0.2 eV. Each energy had a search for lower electronic states. rev-vdW-DF2's also tested for a magnet, and the other methods have spin only where it found one. In a bond or a structure the slab's atoms are marked (s) and the layer's (l), and z is from the slab's highest atom under the layer alone. Atoms count as bonded within 1.22 times the sum of their covalent radii plus 0.1 Å, and hollows of different stacking aren't told apart. Wavenumbers are with the slab held still, so by the reduced mass the stretch of a bond to one of its atoms is too low, by up to about half where that atom is much the lighter. The layer is held still too, so the stretch of a heavy atom's bond to one of its light atoms can be several times too low. The layer's copies are spectators, and whatever the equation names is added to them. Every structure has that same count, which stay whole on the slab but are arranged anew, and its energy is taken against the layer alone, as its own search arranged it, which needn't be the lowest way. What is added can squeeze the spectators into the rest of a small cell, which can cost more than on a wide face at this coverage. Only a metal atom that is added, bare or in a complex, may bond to spectators, and not if one of its ligands is their like. Any other bond to one counts as another species, and so as another step. Whether such a layer would form, or last at a process's temperature, isn't tested here. Each reactant and product is at its lowest found, in a cell of its own with the whole layer.", "the_layer_alone_in_rev-vdW-DF2": {"copies_by_their_bonds": {"C to 1 Ru (×3)": 2, "C to 1 Ru; C to 2 Ru (×2)": 1}}, "search": "The learned potential PET-MAD began 18 scans and 40 guesses with the bonds half made, tried tops in 64 further arrangements of the spectators, and refined the lowest. DFT tried 3 of its lowest paths, and a lower one may exist. Moves between sites, of the spectators too, are taken to be faster than the step.", "known_errors": ["Against 15 barriers of small molecules on Ru, Rh, Ir and NiAl, derived from measurements (three are those of functionals that match molecular beams, one of them RPBE), the mean absolute error was 0.41 eV (46% of the mean size) in rev-vdW-DF2, 0.50 (55%) in r²SCAN+rVV10, 0.35 (39%) in optB88-vdW and 0.16 (18%) in RPBE. On average rev-vdW-DF2 put the 7 from the gas 0.56 eV (77%) too low, the 5 splittings on the surface 0.29 eV (31%) too low and the 3 recombinations 0.28 eV (22%) too high. In rev-vdW-DF2, 29 differences between them of over 0.2 eV (0.87 on average) were 58% off, and 86% had the right sign. So rev-vdW-DF2 missed our pass mark (0.2 eV and 25%, with differences under 50% off and 85% right in sign). RPBE met it. Trends between faces are barely tested. No measured case had a halogen, a precursor or a large ligand, or was on Mo or a silicide.", "That check is of clean faces. Among spectators only two values were checked, water's binding among O on Ru and CO's barrier to burning among O on Rh (with 0.44 of a layer, against the measured 0.5), and the mean absolute error was 0.18 eV (20% of the mean size) in rev-vdW-DF2, 0.33 (37%) in r²SCAN+rVV10, 0.18 (21%) in optB88-vdW and 0.27 (30%) in RPBE. These are too few for a pass.", "A lower arrangement may exist. A fragment that is no step's reactant has seldom had such a start.", "Of 161 random states and tops on covered faces, a search twice as long from another seed found one lower by over 0.1 eV for 29 (18%), by 1.12 eV at most, and only a higher one for 25. It found one for 1 of the 2 that had none.", "In 14 random cases with no spin in the narrower cells, VASP's r²SCAN+rVV10 gave the saddles' heights over their two ends within 0.008 eV of this program's on average (1.0% of their mean size), and 0.04 eV at worst."], "outcome": "The top is a saddle that was converged on DFT's forces, with a negative curvature along its mode. DFT relaxations from its two sides gave the structures before and after it. Those could stop at 0.05 eV/Å, so either may be a shelf and no true minimum.", "top_above_the_reactants_eV": {"covered": {"rev-vdW-DF2": 0.53, "r²SCAN+rVV10": 0.5, "optB88-vdW": 0.61, "RPBE": 0.96, "range": "0.46 eV, 71% of their mean size (0.11 eV without RPBE)"}, "clean": {"rev-vdW-DF2": 0.74, "r²SCAN+rVV10": 0.8, "optB88-vdW": 0.78, "RPBE": 0.84}}, "top_above_the_free_molecule_eV": {"covered": {"rev-vdW-DF2": -0.03, "r²SCAN+rVV10": -0.14, "optB88-vdW": -0.02, "RPBE": 0.97, "range": "1.11 eV, 383% of their mean size (0.12 eV without RPBE)", "signs": "differ, but only by RPBE's"}, "clean": {"rev-vdW-DF2": -0.02, "r²SCAN+rVV10": -0.11, "optB88-vdW": 0.0, "RPBE": 0.72}}, "top_above_the_products_eV": {"covered": {"rev-vdW-DF2": 1.28, "r²SCAN+rVV10": 1.45, "optB88-vdW": 1.23, "RPBE": 1.07, "range": "0.38 eV, 30% of their mean size (0.22 eV without RPBE)"}, "clean": {"rev-vdW-DF2": 1.43, "r²SCAN+rVV10": 1.57, "optB88-vdW": 1.43, "RPBE": 1.3}}, "reaction_energy_eV": {"covered": {"rev-vdW-DF2": -0.75, "r²SCAN+rVV10": -0.95, "optB88-vdW": -0.61, "RPBE": -0.11, "range": "0.84 eV, 139% of their mean size (0.34 eV without RPBE)", "signs": "agree"}, "clean": {"rev-vdW-DF2": -0.69, "r²SCAN+rVV10": -0.77, "optB88-vdW": -0.65, "RPBE": -0.46}}, "rise_of_the_top_from_the_clean_face_eV": {"rev-vdW-DF2": -0.01, "r²SCAN+rVV10": -0.03, "optB88-vdW": -0.02, "RPBE": 0.25, "range": "0.28 eV, of values near zero (0.02 eV without RPBE)", "signs": "too near zero to tell"}, "rates": {"about": "By transition-state theory, at kT/h over the highest in free energy of the top and the two sides, with no tunnelling, diffusion or count of equivalent paths. Where two fragments meet, a constant is per site, and is to be multiplied by both coverages. The adsorbate's atoms vibrate harmonically on a rigid slab, with imaginary modes and those under 50 cm⁻¹ raised to that, which understates the entropy of what is loosely bound. They leave out the layer's own vibrations and the entropy of its arrangements.", "°C": [200, 300, 400], "forward": {"rev-vdW-DF2_zero_point_change_to_the_top_eV": -0.2, "rev-vdW-DF2_prefactor_over_the_top_at_300_°C_per_s": "1.0e+11", "log10_rate_constant_per_s": {"rev-vdW-DF2": [7.5, 8.1, 8.5], "r²SCAN+rVV10": [7.8, 8.4, 8.8], "optB88-vdW": [6.6, 7.4, 7.9], "RPBE": [2.9, 4.3, 5.3], "range": [4.9, 4.1, 3.5], "range_without_RPBE": [1.2, 1.0, 0.9]}}, "backward": {"rev-vdW-DF2_zero_point_change_to_the_top_eV": -0.09, "rev-vdW-DF2_prefactor_over_the_top_at_300_°C_per_s": "7.8e+12", "log10_rate_constant_per_s": {"rev-vdW-DF2": [0.2, 2.5, 4.1], "r²SCAN+rVV10": [-1.6, 1.0, 2.8], "optB88-vdW": [0.8, 2.9, 4.5], "RPBE": [2.4, 4.3, 5.6], "range": [4.0, 3.3, 2.8], "range_without_RPBE": [2.4, 1.9, 1.7]}}, "from_the_gas": {"about": "Of an ideal gas that is trapped at every collision, and then either leaves or takes this step, on 15 sites a nm². It assumes a free way to where the path begins, which may be a ready hole in the layer, so the real chance may be orders of magnitude lower.", "collisions_per_site_and_s_at_10_Pa": [14000.0, 13000.0, 12000.0], "log10_chance_per_collision_if_the_way_in_is_free": {"rev-vdW-DF2": [-2.0, -2.2, -2.4], "r²SCAN+rVV10": [-0.8, -1.3, -1.6], "optB88-vdW": [-2.1, -2.3, -2.4], "RPBE": [-12.6, -11.0, -9.9], "range": [11.8, 9.7, 8.3], "range_without_RPBE": [1.3, 1.0, 0.8]}}}, "in_rev-vdW-DF2": {"apart": {"CH3OH*": "no bond to the slab", "CH3O*": "O to 3 Ru", "H*": "H to 3 Ru"}, "along_the_path": {"before": {"eV_against_the_top_on_the_structures_mesh": -0.43, "parting_O5–H6_Å": 0.99, "bonded": "no bond to the slab"}, "top": {"eV_against_the_top_on_the_structures_mesh": 0.0, "parting_O5–H6_Å": 1.39, "bonded": "O to 1 Ru; H to 1 Ru"}, "after": {"eV_against_the_top_on_the_structures_mesh": -0.57, "parting_O5–H6_Å": 2.92, "bonded": "O to 1 Ru; H to 3 Ru"}}, "at_the_top": {"bonds_to_the_slab_Å": {"O5–Ru(s)": [2.2], "H6–Ru(s)": [1.92]}, "own_bonds_Å": {"C1–H2": 1.11, "C1–H3": 1.11, "C1–H4": 1.12, "C1–O5": 1.41}, "bader_charge_e": -0.4, "bader_charges_e": {"C1": 0.51, "H2": 0.0, "H3": -0.0, "H4": -0.03, "O5": -0.99, "H6": 0.12}, "work_function_eV": {"the_layer_alone": 3.92, "with_it": 3.9}, "wavenumbers_cm-1": "1098i 108 127 202 252 277 298 614 877 1007 1108 1121 1384 1390 1415 2643 2885 2926", "to_the_nearest_spectators_Å": ["H3–H(l) 2.20", "O5–H(l) 2.31", "H4–H(l) 2.37"], "structure_Å": "C1 0.00 0.00 2.83; H2 0.56 0.24 3.75; H3 -0.93 -0.54 3.10; H4 0.62 -0.72 2.22; O5 -0.30 1.18 2.12; H6 0.72 1.59 1.27; Ru(s) -0.71 0.99 -0.04; Ru(s) 1.99 1.04 -0.06; H(l) -1.01 -2.65 2.50; H(l) -1.43 3.13 2.62; H(l) 2.74 0.34 2.35"}}, "notes": ["CH3OH* is bound differently on the clean face (O to 1 Ru), so the two faces' values are of unlike states."], "doubts": ["The barrier to getting through the layer from the gas has no estimate here, and may be what limits this step."], "run_times": ["a search for a fragment's layers with the learned potential PET-MAD (136 atoms): 3,846 s on 16 vCPUs (AMD EPYC).", "anneals by molecular dynamics, and relaxations with a learned potential, and not DFT (88 atoms): 125 s on one shared H100.", "relaxations with a learned potential, and not DFT (88 atoms): 2 s on one shared H100.", "rev-vdW-DF2 relaxation of a slab in our DFT code, 4 runs (88 atoms): 64 to 194 s each on 16 vCPUs (AMD EPYC).", "rev-vdW-DF2 single point on a slab in our DFT code, with a search for lower electronic states, 3 runs (88 to 94 atoms): 24 to 1,055 s each on 16 vCPUs (AMD EPYC, Intel Xeon).", "a search for a fragment's poses with the learned potential PET-MAD (70 atoms): 134 s on 16 vCPUs (AMD EPYC).", "a search for a step's saddles with the learned potential PET-MAD, 2 runs (70 to 94 atoms): 313 to 770 s each on 16 vCPUs (AMD EPYC).", "a search for a fragment's poses among spectators with the learned potential PET-MAD (94 atoms): 321 s on 16 vCPUs (AMD EPYC).", "rev-vdW-DF2 search for a saddle and its ends in our DFT code, with the learned potential PET-MAD choosing the steps (94 atoms): 720 s on 16 vCPUs (AMD EPYC).", "r²SCAN+rVV10 single point on a slab in our DFT code, with a search for lower electronic states, 2 runs (88 to 94 atoms): 158 to 208 s each on 16 vCPUs (AMD EPYC).", "optB88-vdW single point on a slab in our DFT code, with a search for lower electronic states, 2 runs (88 to 94 atoms): 54 to 174 s each on 16 vCPUs (AMD EPYC, Intel Xeon).", "RPBE single point on a slab in our DFT code, with a search for lower electronic states, 2 runs (88 to 94 atoms): 42 to 173 s each on 16 vCPUs (AMD EPYC, Intel Xeon).", "rev-vdW-DF2 force constants of an adsorbate by finite differences in our DFT code (94 atoms): 762 s on 16 vCPUs (AMD EPYC)."]}